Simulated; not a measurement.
{"formula": "FePd3", "space_group": "R-3m", "property": "Bader charges", "method": {"name": "r²SCAN, with Bader's analysis of the density", "program": "our DFT code", "known_error": "In our tests on over 100 crystals, our DFT code's and VASP's mean charges of an element differed by 0.01 e in the median, and by about 0.3 e at most, in perchlorates, where our DFT code's match a calculation with all the electrons."}, "notes": ["Sites are numbered by element in the order of the structure's list, and are given only where an element's atoms differ by 0.05 e or more.", "A Bader charge is not an oxidation state: in a salt it's usually smaller, and in an alloy it also counts how the atoms share the space.", "Our own script averages the atoms' charges, and gives any maximum of the density on a bond between two like atoms of a non-metal or metalloid to those atoms.", "Electrons between the atoms, as in an electride, count as an atom's unless the density has a maximum there.", "The remaining notes are on the crystal's structure and ground state.", "r²SCAN puts the magnetic metals Cr, Fe and Co too low in energy beside many of their compounds, so one that has been made can seem unstable, most of all where that element is among its competing phases.", "r²SCAN can give a metal moments that are too large, or that the real one lacks, and can choose the wrong order."], "caution": "The crystal's structure or ground state is in some doubt; see the notes after the results.", "values": {"mean_charges_e": {"Fe": 0.58, "Pd": -0.19}, "charges_of_unlike_sites_e": {"Pd1": -0.07, "Pd2": -0.25}, "mean_basin_volumes_Å3": {"Fe": 11.2, "Pd": 15.5}}, "structure": {"cell": {"a": 2.755, "c": 26.262}, "sites": [["Fe", "3a", 0, 0, 0], ["Pd", "3b", 0, 0, 0.5], ["Pd", "6c", 0, 0, 0.2551]], "relaxed_in": "r²SCAN", "starting_structure": "a calculated one from the Alexandria database"}, "ground_state": {"method": "r²SCAN", "program": "our DFT code", "energy_above_hull_meV_per_atom": 64, "magnetic_order": "ferromagnetic"}, "notes_on_the_results": {"notes": ["The remaining notes are on the crystal's structure and ground state.", "Another structure of this formula, one from the Materials Project in space group Pm-3m, lies 62 meV per atom below the crystal."]}, "run_times": {"this_property": ["Our DFT code, r²SCAN single point with Bader charges (4 atoms, 3,456 k-points, spin-polarised): 86 s on 4 vCPUs (AMD EPYC)."]}}